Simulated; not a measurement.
{"formula": "SrLaPd4", "space_group": "F-43m", "property": "surface energy and work function", "of": {"face": "(1 1 1)", "terminations": ["half a plane of Sr, with 3 Pd at 1.70 Å beneath it as cut", "half a plane of Sr, with Pd at 0.57 Å beneath it as cut"]}, "method": {"name": "r²SCAN on a slab", "program": "dft", "known_error": "In our r²SCAN tests, work functions were 0.2 eV too low on average and up to 0.7 (37 faces of 16 crystals), and five elements' mean surface energies within 21% of measurement; compounds' are untested."}, "notes": ["The surface stress is rough: in our test on one face of a metal, it went from 0.8 to 1.9 N/m with the mesh and the thickness.", "The cut leaves half of one plane on each side, and a face that ends in a whole plane can have very different values.", "The cut breaks 22.6 Sr–Pd (3.25 Å), 11.3 La–Pd (3.25 Å), 11.3 Pd–Pd (2.77 Å) and 7.5 Sr–La (3.39 Å) bonds per nm², for the two new faces together.", "The slab's two sides differ, so its energy and stress are their means, and any pair of numbers is in the order of the terminations.", "The slab is bare and stoichiometric. A learned potential (PET-OMat) chose its cut and starting positions, from which r²SCAN relaxed it, with its middle held. A reconstruction may have been missed, and no other thickness was tried."], "values": {"mean_surface_energy_J_per_m2": 1.04, "work_function_eV": [2.38, 3.29], "mean_tensile_surface_stress_averaged_over_directions_N_per_m": 1.9, "outer_atoms_move_out_from_slab_middle_A": [{"Sr": 0.04}, {"Sr": 0.12}]}, "structure": {"cell": {"a": 7.838}, "sites": [["Sr", "4a", 0, 0, 0], ["La", "4c", 0.25, 0.25, 0.25], ["Pd", "16e", 0.625, 0.625, 0.625]], "relaxed_in": "r²SCAN", "starting_structure": "a calculated one from the Alexandria database", "slab": {"atoms": 36, "thickness_A": 13.6, "surface_cell": {"a": 5.54, "b": 9.6, "gamma": 90.0}}}, "ground_state": {"method": "r²SCAN", "program": "dft", "energy_above_hull_meV_per_atom": 24, "magnetic_order": "none"}, "notes_on_the_results": {"notes": ["Another cut of this face gives 1.11 J/m², as the mean of its two sides."]}, "run_times": {"this_property": ["The learned potential PET-OMat, first guess at the structure, which DFT may not use (6 atoms): 7 s on 4 vCPUs (AMD EPYC).", "The learned potential PET-OMat, screening and relaxations of candidate slabs, 3 runs (at most 112 atoms): from 30 s (1 face) to 1.9 min (7 faces) on 16 vCPUs (Intel Xeon), summing to 3.1 min.", "r²SCAN relaxation in a fixed cell, 5 runs (cell with vacuum): from 27 s (18 atoms, 49 k-points, 4 steps) to 81 s (30 atoms, 35 k-points, 8 steps) on 16 vCPUs, summing to 5.1 min.", "r²SCAN single point, 7 runs: from 25 s (18 atoms, 100 k-points, cell with vacuum) to 2.7 min (12 atoms, 900 k-points) on 16 vCPUs, summing to 9.7 min.", "r²SCAN single point, 2 runs (6 atoms): 45 s (1,500 k-points) and 85 s (1,680 k-points) on 4 vCPUs (AMD EPYC).", "Together these used 4.9 vCPU-hours.", "These runs were for 5 cuts of its faces together."]}}